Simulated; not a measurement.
{"formula": "Y3Ni2PdAl3", "space_group": "P-62m", "property": "Bader charges", "method": {"name": "r²SCAN, with Bader's analysis of the density", "program": "our DFT code", "known_error": "In our tests on over 100 crystals, our DFT code's and VASP's mean charges of an element differed by 0.01 e in the median, and by about 0.3 e at most, in perchlorates, where our DFT code's match a calculation with all the electrons."}, "notes": ["A Bader charge is not an oxidation state: in a salt it's usually smaller, and in an alloy it also counts how the atoms share the space.", "Our own script averages the atoms' charges, and gives any maximum of the density on a bond between two like atoms of a non-metal or metalloid to those atoms.", "Electrons between the atoms, as in an electride, count as an atom's unless the density has a maximum there."], "structure": {"cell": {"a": 7.057, "c": 3.909}, "sites": [["Y", "3f", 0.4216, 0, 0], ["Ni", "2d", "1/3", "2/3", 0.5], ["Pd", "1a", 0, 0, 0], ["Al", "3g", 0.7559, 0, 0.5]], "relaxed_in": "r²SCAN", "starting_structure": "a calculated one from the Open Quantum Materials Database"}, "values": {"mean_charges_e": {"Y": 1.57, "Ni": -1.72, "Pd": -2.95, "Al": 0.56}, "mean_basin_volumes_Å3": {"Y": 15.6, "Ni": 23.3, "Pd": 30.1, "Al": 15.0}}, "ground_state": {"method": "r²SCAN", "program": "our DFT code", "energy_above_hull_meV_per_atom": 41, "magnetic_order": "none"}, "run_times": {"this_property": ["Our DFT code, r²SCAN single point with Bader charges (9 atoms, 637 k-points): 32 s on 4 vCPUs (AMD EPYC)."]}}